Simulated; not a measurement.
{"formula": "ThOTe", "space_group": "P4/nmm", "property": "relaxed structure and ground state", "method": {"name": "r²SCAN+rVV10", "program": "dft", "spin_orbit_shift_from": {"band gap": "r²SCAN+rVV10+SOC", "formation energy": "r²SCAN+rVV10+SOC"}, "in_general": "The crystal is relaxed with density functional theory in a plane-wave PAW code, using r²SCAN+rVV10, with spin. That is r²SCAN, a meta-GGA functional, with the nonlocal rVV10 term for dispersion forces. DFT starts from a learned potential's guess (PET-MAD or PET-OMat) where that lies near the starting structure, and from the starting structure too where the guess goes far. A few collinear magnetic orders are tried wherever a moment survives, and the relaxation keeps the starting symmetry unless such an order lowers it. All this is at 0 K, for perfectly ordered crystals, without zero-point energy, spin–orbit coupling or a Hubbard U."}, "notes": ["Thorium has no stable isotope, so this crystal is radioactive."], "values": {"volume_Å3_per_atom": 21.71, "density_g_per_cm3": 9.58, "formation_energy_eV_per_atom": -2.934, "cohesive_energy_eV_per_atom": 6.84, "band_gap_eV": 0.59, "least_direct_gap_eV": 0.59, "formation_energy_with_spin_orbit_eV_per_atom": -2.929, "band_gap_with_spin_orbit_eV": 0.27, "magnetic_order": "none"}, "structure": {"origin_choice": 2, "cell": {"a": 4.129, "c": 7.642}, "sites": [["Th", "2c", 0.25, 0.25, 0.1674], ["O", "2a", 0.75, 0.25, 0], ["Te", "2c", 0.25, 0.25, 0.6383]], "relaxed_in": "r²SCAN+rVV10", "starting_structure": "a measured one from the Crystallography Open Database", "before_relaxation": {"space_group": "P4/nmm", "origin_choice": 2, "cell": {"a": 4.128, "c": 7.558}, "sites": [["Th", "2c", 0.25, 0.25, 0.1708], ["O", "2a", 0.75, 0.25, 0], ["Te", "2c", 0.25, 0.25, 0.6348]]}}, "measured": ["Measured at an unlisted temperature: a = 4.128 Å and c = 7.558 Å (Beck and Dausch, Zeitschrift für anorganische und allgemeine Chemie 571, 162, 1989; COD 1539644). The relaxed volume is 1.2% larger. In the measured cell, the relaxed fractional coordinates put every atom within 0.03 Å of its measured place."], "notes_on_the_results": {"notes": ["Relaxed ThOTe: space group P4/nmm, 6 atoms in the primitive cell, 21.71 Å³ per atom, 9.58 g/cm³", "Neighbours: Th has 4 O at 2.43 Å and 5 Te (4 at 3.28 and 1 at 3.60 Å) [1 more Te at 4.04 Å]. O has 4 Th at 2.43 Å. Te has 5 Th (4 at 3.28 and 1 at 3.60 Å). The shortest Th–Th distance is 3.88 Å.", "DFT ends in this structure both from the starting structure and from a learned potential's guess.", "Formation energy: −2.934 eV per atom, from fcc Th (space group Fm-3m), O₂ molecules and trigonal Te (space group P3_121).", "Magnetism: no moments survive from a start with parallel spins.", "Band gap (r²SCAN+rVV10): 0.59 eV, direct, at Γ.", "Band gap in r²SCAN+rVV10, with spin–orbit coupling: 0.27 eV, against 0.59 eV without it. With it the gap is direct, or nearly so. The gaps alone don't show whether the coupling has inverted the bands.", "In r²SCAN+rVV10 the coupling raises the formation energy by 0.005 eV per atom, to −2.929."]}, "run_times": {"this_calculation": ["r²SCAN+rVV10 single point, 6 runs (6 atoms): from 7 s (100 k-points) to 14 s (64 k-points, spin-polarised) on 4 vCPUs, summing to 67 s.", "r²SCAN+rVV10 relaxation, 3 runs (6 atoms): from 6 s (150 k-points, 3 steps) to 17 s (128 k-points, 8 steps) on 4 vCPUs (Intel Xeon), summing to 32 s.", "r²SCAN+rVV10 single point with band energies, 2 runs (6 atoms, 192 k-points): 7 s (bands at 3 k-points) and 14 s (bands at 108 k-points) on 4 vCPUs (AMD EPYC).", "r²SCAN+rVV10+SOC single point with band energies (6 atoms, 100 k-points, bands at 11 k-points): 25 s on 4 vCPUs (AMD EPYC).", "r²SCAN+rVV10+SOC single point with band energies (6 atoms, 100 k-points, with a search for the band edges over many further k-points): 9 s on 16 vCPUs (AMD EPYC).", "Together these used 12 vCPU-minutes."]}}